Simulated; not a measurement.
{"formula": "C9H13N3O5", "space_group": "P2_1", "property": "band gap", "method": {"name": "HSE06, without phonons or spin–orbit coupling, but for the values that name the coupling", "program": "dft", "known_error": "In our tests on crystals of molecules or rare-gas atoms, HSE06's gap was 2 to 4.6 eV narrower than our G₀W₀'s and 3.8 narrower than one measured band gap, though 0.3 above one edge of absorption."}, "values": {"band_gap_eV": 5.69, "gap_type": "direct", "valence_top_at": "Γ", "conduction_bottom_at": "Γ", "least_direct_gap_eV": 5.69, "band_gap_with_spin_orbit_eV": 5.69}, "structure": {"cell": {"a": 6.385, "b": 8.266, "c": 9.231, "beta": 94.33}, "sites": [["C", "2a", 0.0357, 0, 0.2169], ["C", "2a", 0.0422, 0.9579, 0.3607], ["C", "2a", 0.1128, 0.3946, 0.5409], ["C", "2a", 0.1449, 0.9245, 0.65], ["C", "2a", 0.2309, 0.8631, 0.7975], ["C", "2a", 0.2913, 0.6514, 0.2051], ["C", "2a", 0.329, 0.9439, 0.5546], ["C", "2a", 0.4018, 0.9811, 0.8599], ["C", "2a", 0.4376, 0.5143, 0.2508], ["H", "2a", -0.0005, 0.9505, 0.9052], ["H", "2a", 0.0939, 0.4936, 0.8645], ["H", "2a", 0.0768, 0.0455, 0.6632], ["H", "2a", 0.1237, 0.7036, 0.0221], ["H", "2a", 0.2121, 0.4944, 0.5071], ["H", "2a", 0.215, 0.3042, 0.5961], ["H", "2a", 0.1893, 0.6756, 0.2931], ["H", "2a", 0.2818, 0.1169, 1.0038], ["H", "2a", 0.3004, 0.7431, 0.7846], ["H", "2a", 0.348, 0.4026, 0.2667], ["H", "2a", 0.3845, 0.7593, 0.1877], ["H", "2a", 0.4143, 0.8287, 0.5462], ["H", "2a", 0.4852, 0.9231, 0.9545], ["O", "2a", -0.0085, 0.8189, 0.5835], ["O", "2a", 0.0709, 0.8456, 0.8938], ["O", "2a", 0.1729, 0.6059, 0.076], ["O", "2a", 0.309, 0.1279, 0.9006], ["O", "2a", 0.4638, 0.0655, 0.611], ["N", "2a", 0.2284, 0.0551, 0.1885], ["N", "2a", 0.242, 0.9904, 0.4112], ["N", "2a", 0.3565, 0.0472, 0.3056]], "relaxed_in": "r²SCAN+rVV10", "starting_structure": "a measured one from the Crystallography Open Database"}, "ground_state": {"method": "r²SCAN+rVV10", "program": "dft", "energy_above_hull_meV_per_atom": 297, "band_gap_eV": 4.48, "magnetic_order": "none"}, "notes_on_the_results": {"notes": ["Spin–orbit coupling doesn't change the gap in r²SCAN on this structure, and so is taken not to change HSE06's.", "The remaining notes are on the crystal's structure and ground state.", "Its volume ends 5% smaller than in the measured structure from which it began. The calculation leaves out thermal and zero-point expansion."]}, "run_times": {"this_property": ["HSE06 single point with band energies (60 atoms, 12 k-points, bands at 6 k-points): 20 s on 16 vCPUs (AMD EPYC).", "r²SCAN single point, 2 runs (60 atoms): 7 s (24 k-points) and 20 s (90 k-points) on 16 vCPUs.", "r²SCAN single point with band energies, 2 runs (60 atoms, 24 k-points): 14 s (bands at 17 k-points) and 38 s (bands at 56 k-points) on 16 vCPUs.", "r²SCAN+SOC single point with band energies (60 atoms, 24 k-points, with a search for the band edges over many further k-points): 85 s on 16 vCPUs (AMD EPYC).", "Together these used 49 vCPU-minutes.", "Of these, the runs added for a study of the band edges with spin–orbit coupling (methods run: r²SCAN, r²SCAN+SOC) used 44 vCPU-minutes.", "A calculation may also rest on runs that weren't added for it."]}}